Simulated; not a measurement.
{"formula": "C3H4N2O2", "space_group": "C2/c", "property": "effective masses", "method": {"name": "r²SCAN+rVV10 without spin–orbit coupling or phonons, as the bare bands' conductivity masses, averaged over each edge's carriers at 300 K", "program": "The DFT code and BoltzTraP2 26.3.1"}, "notes": ["A carrier's mass is the harmonic mean over directions.", "The distance to the next band is the least at one k-point, among the states within 0.1 eV of the edge.", "Coordinates of k are in the reciprocal axes of the conventional cell.", "The remaining notes are on the crystal's structure and ground state.", "In a crystal of molecules, the gap in r²SCAN+rVV10 was typically 35 to 45% narrower than by G₀W₀ in our tests."], "caution": "Some of these results are doubtful; see the notes after them.", "structure": {"cell": {"a": 8.901, "b": 12.03, "c": 7.079, "beta": 101.85}, "sites": [["C", "8f", 0.1345, 0.1218, 0.1356], ["C", "8f", 0.2003, 0.4976, 0.675], ["C", "8f", 0.238, 0.3106, 0.7435], ["H", "8f", 0.0414, 0.3841, 0.5393], ["H", "8f", 0.0989, 0.0527, 0.6237], ["H", "8f", 0.1741, 0.2658, 0.836], ["H", "8f", 0.2133, 0.2507, 0.3407], ["O", "8f", 0.025, 0.1562, 0.0151], ["O", "8f", 0.1467, 0.4126, 0.1124], ["N", "8f", 0.1468, 0.3949, 0.6274], ["N", "8f", 0.1627, 0.0138, 0.1875]], "relaxed_in": "r²SCAN+rVV10", "starting_structure": "a measured one from the Crystallography Open Database"}, "values": {"electron_mass_mₑ": 1.9, "electron_masses_by_direction_mₑ": {"at 17° from the normal to the ab plane": 1.3, "along b": 2.2, "at 17° from a": 2.9}, "electron_density_of_states_mass_mₑ": 1.9, "effective_density_of_conduction_states_at_300_K_per_cm3": 6.4e+19, "conduction_bottom_at": "zone-boundary point k = (0, 1, 0)", "distance_to_the_next_conduction_band_eV": 0.4, "hole_mass_mₑ": 4.9, "hole_masses_by_direction_mₑ": {"along b": 3.1, "at 9° from a": 4.5, "at 9° from the normal to the ab plane": 17}, "hole_density_of_states_mass_mₑ": 4.9, "effective_density_of_valence_states_at_300_K_per_cm3": 2.7e+20, "valence_top_at": "zone-boundary point k = (0, 1, 0)", "distance_to_the_next_valence_band_eV": 0.0}, "ground_state": {"method": "r²SCAN+rVV10", "program": "dft", "energy_above_hull_meV_per_atom": 94, "magnetic_order": "none"}, "notes_on_the_results": {"notes": ["The remaining notes are on the crystal's structure and ground state.", "Its volume ends 7% smaller than in the measured structure from which it began. The calculation leaves out thermal and zero-point expansion."], "on_the_method": {"known_error": "We have no test on crystals of molecules or on bands as narrow as its holes', whose masses depend strongly on the functional, and whose real carriers often hop as small polarons."}}, "run_times": {"this_property": ["r²SCAN+rVV10 single point with band energies, 5 runs (44 atoms, 30 k-points): from 10 s (bands at 46 k-points) to 35 s (bands at 320 k-points) on 16 vCPUs (AMD EPYC), summing to 2.0 min.", "BoltzTraP2, band interpolation and Boltzmann transport (44 atoms, 9 bands, 375 irreducible k-points): 5 s on 4 vCPUs (AMD EPYC).", "Together these used 33 vCPU-minutes."]}}